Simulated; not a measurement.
{"step": "AlH2(acac)* → AlH2* + acac*", "abbreviations": {"acac": "acetylacetonate, C5H7O2"}, "face": "RhAl(110)", "about": "Part of a network of reactions for the thermal atomic layer deposition of RhAl on itself. The slab was cut from the crystal at rev-vdW-DF2's lattice (a = 2.990 Å), and is 6.4 Å thick, with its lowest 50% of atoms held and Al and Rh outermost. In rev-vdW-DF2 it had the lowest surface energy of 8 endings of 5 low-index faces that aren't polar, each in its smallest cell, at chemical potentials midway between those of the film's equilibria with its two neighbouring solids. In rev-vdW-DF2's tests of this slab with Cl, CO and an adatom, a finer k-mesh than the energies' moved an energy of adsorption by up to 0.04 eV (2.3%), a wider cell (where the site was the same) by 0.009 eV (0.5%), and more held layers by 0.06 eV (3.7%), where the percentages are of those energies' mean size.", "method": "Plane-wave PAW DFT in our DFT code. rev-vdW-DF2 made the structures and vibrations, from starts that learned potentials proposed, and r²SCAN+rVV10, optB88-vdW and RPBE are single points on those structures. optB88-vdW is close kin to rev-vdW-DF2, so their agreement shows little, and RPBE has no dispersion, so it binds large fragments too weakly. A star marks what is adsorbed. Each fragment is alone in its cell on a clean face, where a film that grows is crowded and rough. Energies are electronic, with no zero-point energy unless they say so. The slab is Al32Rh32, with its lowest 32 atoms held, in a cell of 1.01 nm² by 27.5 Å, with a dipole correction. Its k-mesh is 2×2 shifted for structures and 3×3 for energies, which are extrapolated from a Gaussian smearing of 0.2 eV. Each energy had a search for lower electronic states. rev-vdW-DF2's also tested for a magnet, and the other methods have spin only where it found one. Wavenumbers are with the slab held still, so by the reduced mass the stretch of a bond to one of its atoms is too low, by up to about half where that atom is much the lighter. Reactants and products are each at their lowest found, and apart, from runs that aren't among those timed here. Free molecules and solids were relaxed in rev-vdW-DF2 too, in cells and meshes of their own, and each method has one cutoff for them and the slab. Atoms count as bonded within 1.22 times the sum of their covalent radii plus 0.1 Å, and hollows of different stacking aren't told apart.", "search": "The learned potential PET-MAD began 64 scans, and refined the lowest. Another learned potential climbed from 32 copies of the lowest tops. DFT tried 5 of the lowest paths, and a lower one may exist. Moves between sites and conformers are taken to be faster than the step. One calculator jumped between all these structures, which is the likely cause of any warning on its trajectory's energy.", "known_errors": ["Against 15 barriers of small molecules on Ru, Rh, Ir and NiAl, derived from measurements (three are those of functionals that match molecular beams, one of them RPBE), the mean absolute error was 0.41 eV (46% of the mean size) in rev-vdW-DF2, 0.50 (55%) in r²SCAN+rVV10, 0.35 (39%) in optB88-vdW and 0.16 (18%) in RPBE. On average rev-vdW-DF2 put the 7 from the gas 0.56 eV (77%) too low, the 5 splittings on the surface 0.29 eV (31%) too low and the 3 recombinations 0.28 eV (22%) too high. In rev-vdW-DF2, 29 differences between them of over 0.2 eV (0.87 on average) were 58% off, and 86% had the right sign. So rev-vdW-DF2 missed our pass mark (0.2 eV and 25%, with differences under 50% off and 85% right in sign). RPBE met it. Trends between faces are barely tested. No measured case had a halogen, a precursor or a large ligand, or was on Mo or a silicide.", "In all 26 whole reactions that were checked against tabulated enthalpies (of metal halides, carbonyls and RuO₄), all four methods put the way from the gaseous precursor to the film too far uphill, by a mean 1.6 to 1.9 eV a molecule (47% to 57% of the mean size). Their spread doesn't show this error, and how it's shared among the steps is unknown.", "A random 162 steps were searched again on PET-MAD alone, about three times as hard and from another seed. In rev-vdW-DF2 its top was over 0.1 eV lower (about 14% of a typical barrier) in 24, and that much higher in 11. Only 10 of the lower ones were converged saddles that lead to the products, and those were at most 0.5 eV lower.", "As a test of the program alone, VASP made r²SCAN+rVV10 single points on the same structures for 1099 steps of smaller fragments without spin. Its barriers differed from our DFT code's by a mean 0.004 eV (0.6% of their mean size), and by at most 0.03."], "outcome": "The top is a saddle that was converged on DFT's forces, with a negative curvature along its mode. DFT relaxations from its two sides gave the structures before and after it. Those could stop at 0.05 eV/Å, so either may be a shelf and no true minimum.", "reaction_energy_eV": {"rev-vdW-DF2": 1.49, "r²SCAN+rVV10": 1.64, "optB88-vdW": 1.53, "RPBE": 2.36, "range": "0.87 eV, 50% of their mean size (0.15 eV without RPBE)", "signs": "agree"}, "in_rev-vdW-DF2": {"apart": {"AlH2(acac)*": "Al to 2 Al and 2 Rh; H to 1 Rh (×2)", "AlH2*": "Al to 2 Al and 2 Rh; H to 1 Rh", "acac*": "O to 1 Al; C to 1 Rh (×2); O to 1 Al and 1 Rh"}, "along_the_path": {"before": {"eV_against_the_top_on_the_structures_mesh": -2.69, "parting_Al1–O7_Å": 1.82, "bonded": "Al to 2 Al and 2 Rh; O to 1 Al; H to 1 Al; H to 1 Rh"}, "top": {"eV_against_the_top_on_the_structures_mesh": 0.0, "parting_Al1–O7_Å": 2.98, "bonded": "Al to 2 Al and 1 Rh; O to 1 Rh; O to 1 Al; H to 1 Al; H to 1 Rh"}, "after": {"eV_against_the_top_on_the_structures_mesh": -0.06, "parting_Al1–O7_Å": 3.65, "bonded": "Al to 2 Al and 1 Rh; O to 1 Rh; O to 1 Al; H to 1 Al; H to 1 Rh"}}, "at_the_top": {"bonds_to_the_slab_Å": {"Al1–Rh(s)": [2.49], "Al1–Al(s)": [2.7, 2.84], "O7–Rh(s)": [2.25], "O15–Al(s)": [1.84], "H16–Al(s)": [1.84], "H17–Rh(s)": [1.64]}, "own_bonds_Å": {"C2–C6": 1.5, "C6–O7": 1.28, "C6–C8": 1.42, "C8–C10": 1.4, "C10–C11": 1.5, "C10–O15": 1.3, "Al1–H16": 1.72, "Al1–H17": 2.0}, "bader_charge_e": -0.75, "bader_charges_e": {"Al1": 1.19, "C2": -0.01, "C6": 0.8, "O7": -1.15, "C8": -0.07, "C10": 0.72, "C11": 0.01, "O15": -1.33}, "work_function_eV": {"clean": 5.05, "with_it": 4.16}, "d_band_centre_of_the_bonded_atoms_when_clean_eV": -1.61, "moment_of_the_cell_μB": 0.38, "largest_move_of_a_slab_atom_Å": 0.32, "wavenumbers_cm-1": "107i 43 52 62 84 102 114 123 154 168 190 203 218 280 358 367 404 463 486 528 572 600 635 793 806 913 924 988 1000 1004 1009 1177 1236 1301 1327 1336 1342 1402 1407 1415 1424 1485 1525 1769 2857 2905 2978 2986 3043 3046 3103", "structure_Å": "Al1 0.00 0.00 2.07; C2 -3.56 -3.31 3.41; H3 -4.35 -3.46 4.16; H4 -3.77 -3.97 2.54; H5 -2.58 -3.60 3.81; C6 -3.50 -1.89 2.91; O7 -2.52 -1.58 2.13; C8 -4.49 -0.97 3.34; H9 -5.22 -1.33 4.06; C10 -4.55 0.39 3.00; C11 -5.56 1.29 3.64; H12 -6.11 0.80 4.45; H13 -6.28 1.60 2.86; H14 -5.07 2.20 4.00; O15 -3.76 0.95 2.14; H16 0.12 -1.70 1.84; H17 -1.46 1.18 1.40; Al(s) 1.73 0.83 -0.03; Al(s) -0.05 -1.73 0.00; Rh(s) -0.93 0.80 -0.10; Rh(s) -2.67 -1.63 -0.11; Al(s) -3.53 0.83 0.31"}}, "notes": ["No barrier was sought between the gas and its adsorbed state."], "run_times": ["a search for a fragment's poses with the learned potential PET-MAD (81 atoms): 548 s on 16 vCPUs (AMD EPYC).", "a search for a step's saddles with the learned potential PET-MAD (81 atoms): 2,091 s on 16 vCPUs (AMD EPYC).", "rev-vdW-DF2 search for a saddle and its ends in our DFT code, with the learned potential PET-MAD choosing the steps, 2 runs (81 atoms): 671 to 3,043 s each on 16 vCPUs (AMD EPYC, Intel Xeon).", "rev-vdW-DF2 relaxation of a slab in our DFT code (64 atoms): 21 s on 16 vCPUs (AMD EPYC).", "rev-vdW-DF2 single point on a slab in our DFT code, with a search for lower electronic states, 3 runs (64 to 81 atoms): 18 to 665 s each on 16 vCPUs (AMD EPYC, Intel Xeon).", "r²SCAN+rVV10 single point on a slab in our DFT code, with a search for lower electronic states, 2 runs (64 to 81 atoms): 151 to 628 s each on 16 vCPUs (Intel Xeon).", "optB88-vdW single point on a slab in our DFT code, with a search for lower electronic states, 2 runs (64 to 81 atoms): 44 to 468 s each on 16 vCPUs (AMD EPYC, Intel Xeon).", "RPBE single point on a slab in our DFT code, with a search for lower electronic states, 2 runs (64 to 81 atoms): 25 to 273 s each on 16 vCPUs (AMD EPYC).", "searches for saddles and their ends with a learned potential, and not DFT (81 atoms): 56 s on one shared H100.", "rev-vdW-DF2 relaxation of a held top in our DFT code, with the learned potential PET-MAD choosing the steps (81 atoms): 65 s on 16 vCPUs (AMD EPYC).", "rev-vdW-DF2 force constants of an adsorbate by finite differences in our DFT code, 3 runs (81 atoms): 442 to 1,165 s each on 16 vCPUs (AMD EPYC, Intel Xeon)."]}